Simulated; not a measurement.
{"material": "SrPd2As2", "space_group": "I4/mmm (139)", "method": "Plane-wave PAW DFT in our DFT code, on a perfect, fully ordered crystal, which may really be disordered, or stable only at another pressure or temperature. The main method, r²SCAN, relaxed it at 0 K within its space group, and searched its primitive cell for a lower electronic or magnetic state. Its Fermi surface is in r²SCAN, PBEsol, LAK (the meta-GGA of Lebeda, Aschebrock and Kümmel), HSE06 and r²SCAN with spin–orbit coupling, all from that structure and any moments, with no further search. Spin–orbit coupling is left out unless it's named. The interpolated bands were cut into sheets at a row of energies, for a thermal mean at 295 K, and Chambers's formula was summed over the electrons' semiclassical orbits on them, without magnetic breakdown. Except in any section on phonons, the scattering isn't calculated. Every state is assumed to have either the same mean free path λ or the same relaxation time, whose size then cancels from the weak-field Hall coefficient.", "definitions": "The Hall tensor R is that of E = (R B) × J, and is negative for electrons. Its mean is a third of its trace. The Hall density is 1/|eR|, from that mean, and counts the carriers only for a single round pocket. ρλ is the resistivity times an equal path, and its mean is that of the mean conductivity. The Hall mobility is the size of the mean R over the mean resistivity, so in an anisotropic metal it mixes directions. It's left out where the anisotropy is extreme, or puts it above the mobility for every choice of axes. The ballistic conductance is per area of the named plane. x lies along a, y in the plane of a and b, and z at right angles to both.", "tests": "Our tests, as shares of a Hall tensor's largest component (or of 0.5e-10 m³/C, if that is more), for assumed scattering: in the main method, finer meshes and sheets moved about 4,000 metals' tensors at 0 K by a median 0.3%, about one in 100 by over 10%, and the worst by 56%. Our own sum over the triangles stands in for the orbits where the usual sheets failed, where ρλ differs over tenfold between directions, or where the tensors at 0 and 295 K lie very far apart. In PBEsol, VASP with BoltzTraP2 repeated 131 cells of up to 8 atoms within a median 2.5% for equal paths and 5% for equal times, though a tenth were over about 20% off, and the worst 73%. The finer settings moved the mean transverse magnetoresistance at 100 T nm by a median 0.3% of itself and up to 20%, where it's over 0.001%. HSE06's k-mesh is twice as coarse as the others', and neither it nor the phonons' meshes were tested.", "lab_check": "Our Hall coefficients missed their lab check, which was fixed beforehand for equal paths. In 15 nonmagnetic compounds at room temperature, two of them silicides and none an aluminide, the main method's differed from the measured ones by a median 59%, with one sign wrong, and 5 of 14 elements' signs were wrong too. For equal times the compounds' differed by 57%, with no sign wrong. With the phonons' own scattering they differed by 39%, with no sign wrong, in the 14 that gave a value. Most of the measurements are of films or were read off figures, and three doubtful ones were left out. Other studies of three of our worst misses, which we looked for only afterwards, differ from those used by up to tenfold and lie nearer to ours, so these figures may overstate our errors up to twofold.", "series": ["Crystals in I4/mmm with 2 As, 2 Pd and 1 X in the primitive cell: Hall coefficients", "Crystals in I4/mmm with 2 As, 1 Sr and 2 X in the primitive cell: Hall coefficients", "Crystals in I4/mmm with 2 Pd, 1 Sr and 2 X in the primitive cell: Hall coefficients"], "doubts": ["Some of these results are doubtful; see the notes after them."], "with_the_phonons'_scattering": "Its phonons weren't calculated, so its stability is unchecked too.", "Hall_coefficient_at_295_K_for_assumed_scattering_1e-10_m3_C": {"r²SCAN": {"equal_mean_free_paths": {"field along a": -0.101, "field along c": -0.798, "mean": -0.333}, "equal_relaxation_times": {"field along a": 0.116, "field along c": -0.764, "mean": -0.177}}, "PBEsol": {"equal_mean_free_paths": {"field along a": -0.007, "field along c": -1.0, "mean": -0.339}, "equal_relaxation_times": {"field along a": 0.436, "field along c": -0.865, "mean": 0.002}}, "LAK": {"equal_mean_free_paths": {"field along a": -0.194, "field along c": -0.53, "mean": -0.306}, "equal_relaxation_times": {"field along a": -0.138, "field along c": -0.555, "mean": -0.277}}, "HSE06": {"equal_mean_free_paths": {"field along a": -0.343, "field along c": -0.639, "mean": -0.441}, "equal_relaxation_times": {"field along a": -0.133, "field along c": -0.666, "mean": -0.31}}, "r²SCAN with spin–orbit coupling": {"equal_mean_free_paths": {"field along a": -0.064, "field along c": -0.845, "mean": -0.324}, "equal_relaxation_times": {"field along a": 0.297, "field along c": -0.725, "mean": -0.044}}}, "its_mean_for_equal_paths": {"sign": "All 5 methods with a value have it negative, though they share that assumption.", "range_across_methods_1e-10_m3_C": 0.135, "as_percent_of_their_mean_size": 39.0}, "from_that_mean": {"r²SCAN": {"sign": "as of electrons", "Hall_density_1e22_per_cm3": 18.7, "Hall_density_per_atom": 3.72, "Hall_mobility_for_each_nm_of_path_cm2_V_s": 0.225}, "PBEsol": {"sign": "as of electrons", "Hall_density_1e22_per_cm3": 18.4, "Hall_density_per_atom": 3.66, "Hall_mobility_for_each_nm_of_path_cm2_V_s": 0.23}, "LAK": {"sign": "as of electrons", "Hall_density_1e22_per_cm3": 20.4, "Hall_density_per_atom": 4.06, "Hall_mobility_for_each_nm_of_path_cm2_V_s": 0.206}, "HSE06": {"sign": "as of electrons", "Hall_density_1e22_per_cm3": 14.1, "Hall_density_per_atom": 2.81, "Hall_mobility_for_each_nm_of_path_cm2_V_s": 0.293}, "r²SCAN with spin–orbit coupling": {"sign": "as of electrons", "Hall_density_1e22_per_cm3": 19.2, "Hall_density_per_atom": 3.83, "Hall_mobility_for_each_nm_of_path_cm2_V_s": 0.218}}, "by_band_in_r²SCAN_for_equal_paths": {"about": "The bands near the Fermi level, upwards in energy, but for those with next to no part. Two that a screw axis sticks together on a face of the zone count as one.", "bands": [{"percent_of_the_conductivity": 0.7, "part_of_the_mean_Hall_coefficient_1e-10_m3_C": 0.154}, {"percent_of_the_conductivity": 55.8, "part_of_the_mean_Hall_coefficient_1e-10_m3_C": 1.01}, {"percent_of_the_conductivity": 43.5, "part_of_the_mean_Hall_coefficient_1e-10_m3_C": -1.5}]}, "magnetoresistance": {"about": "The rise of the resistivity in a field, in % and to no finer than 0.001, for equal paths. It depends only on the field times the path. A mean is over fields and currents along x, y and z. These values have no lab check.", "transverse_mean": {"r²SCAN": {"100 T nm": 0.6, "1000 T nm": 20.0}, "PBEsol": {"100 T nm": 0.65, "1000 T nm": 20.0}, "LAK": {"100 T nm": 0.53, "1000 T nm": 20.0}, "HSE06": {"100 T nm": 0.53, "1000 T nm": 20.0}, "r²SCAN with spin–orbit coupling": {"100 T nm": 0.57, "1000 T nm": 20.0}}, "longitudinal_mean": {"r²SCAN": {"100 T nm": 0.2, "1000 T nm": 8.4}, "PBEsol": {"100 T nm": 0.22, "1000 T nm": 8.3}, "LAK": {"100 T nm": 0.19, "1000 T nm": 8.8}, "HSE06": {"100 T nm": 0.19, "1000 T nm": 8.7}, "r²SCAN with spin–orbit coupling": {"100 T nm": 0.19, "1000 T nm": 8.3}}, "in_r²SCAN_at_100_T_nm": {"field along x": {"current along x": 0.22, "current along y": 0.46, "current along z": 1.2}, "field along y": {"current along x": 0.46, "current along y": 0.22, "current along z": 1.2}, "field along z": {"current along x": 0.18, "current along y": 0.18, "current along z": 0.15}}}, "Fermi_surface": {"r²SCAN": {"rho_lambda_1e-16_ohm_m2": {"along a": 17.7, "along c": 11.1, "mean": 14.8}, "mean_speed_1e5_m_s": 7.06, "ballistic_conductance_1e15_S_m2": {"(001)": 0.596, "(100)": 0.458, "(110)": 0.455, "(101)": 0.477, "(111)": 0.467}}, "PBEsol": {"rho_lambda_1e-16_ohm_m2": {"along a": 18.1, "along c": 10.7, "mean": 14.7}, "mean_speed_1e5_m_s": 6.88, "ballistic_conductance_1e15_S_m2": {"(001)": 0.612, "(100)": 0.452, "(110)": 0.45, "(101)": 0.474, "(111)": 0.465}}, "LAK": {"rho_lambda_1e-16_ohm_m2": {"along a": 17.4, "along c": 11.5, "mean": 14.9}, "mean_speed_1e5_m_s": 7.1, "ballistic_conductance_1e15_S_m2": {"(001)": 0.583, "(100)": 0.461, "(110)": 0.46, "(101)": 0.479, "(111)": 0.469}}, "HSE06": {"rho_lambda_1e-16_ohm_m2": {"along a": 17.5, "along c": 11.8, "mean": 15.0}, "mean_speed_1e5_m_s": 8.28, "ballistic_conductance_1e15_S_m2": {"(001)": 0.572, "(100)": 0.461, "(110)": 0.457, "(101)": 0.476, "(111)": 0.464}}, "r²SCAN with spin–orbit coupling": {"rho_lambda_1e-16_ohm_m2": {"along a": 17.7, "along c": 11.3, "mean": 14.9}, "mean_speed_1e5_m_s": 6.98, "ballistic_conductance_1e15_S_m2": {"(001)": 0.589, "(100)": 0.457, "(110)": 0.454, "(101)": 0.476, "(111)": 0.466}}}, "at_0_K": {"Hall_coefficient_1e-10_m3_C": {"r²SCAN": {"equal_mean_free_paths": {"field along a": -0.393, "field along c": -0.808, "mean": -0.531}, "equal_relaxation_times": {"field along a": 0.067, "field along c": -0.767, "mean": -0.211}}}, "largest_change_of_a_component_with_finer_meshes_and_sheets_in_r²SCAN": {"equal_mean_free_paths": {"1e-10_m3_C": 0.001, "percent_of_the_largest_component": 0.1}, "equal_relaxation_times": {"1e-10_m3_C": 0.002, "percent_of_the_largest_component": 0.3}}}, "copper_calculated_likewise": {"Hall_coefficient_at_295_K_1e-10_m3_C": {"with_the_phonons'_scattering": {"r²SCAN": -0.399, "PBEsol": -0.389, "RPBE": -0.477}, "equal_mean_free_paths": {"r²SCAN": -0.357, "PBEsol": -0.358, "LAK": -0.35, "HSE06": -0.375}, "equal_relaxation_times": {"r²SCAN": -0.452, "PBEsol": -0.453, "LAK": -0.444, "HSE06": -0.472}}, "transverse_magnetoresistance_at_100_T_nm_percent": {"r²SCAN": 0.027, "PBEsol": 0.027, "LAK": 0.027, "HSE06": 0.028}}, "structure_in_r²SCAN": {"conventional_cell": {"lengths_A": [4.3905, 4.3905, 10.3126], "angles_deg": [90.0, 90.0, 90.0]}, "primitive_vectors_A": [[-2.1953, 2.1953, 5.1563], [2.1953, -2.1953, 5.1563], [2.1953, 2.1953, -5.1563]], "fractional_sites": [["Sr", 0.0, 0.0, 0.0], ["Pd", 0.75, 0.25, 0.5], ["Pd", 0.25, 0.75, 0.5], ["As", 0.3767, 0.3767, 0.0], ["As", 0.6233, 0.6233, 0.0]]}, "notes_on_the_results": {"doubts": ["In HSE06 the program warned of a possible lower state, with a gap or unpaired spins, though true metals can get that warning too. None was searched for.", "For a field along at least one axis, the Hall coefficient's sign depends on the scattering.", "In r²SCAN its bands' parts of the mean Hall coefficient for equal paths nearly cancel, so unequal scattering could change even its sign."]}, "run_times": ["r²SCAN relaxation of the crystal, with a search for lower electronic states, in our DFT code (5 atoms): 316 s on 32 vCPUs (AMD EPYC 9755).", "r²SCAN Fermi sheets at 295 K, with their orbits in a magnetic field, in our DFT code (5 atoms): 336 s on 16 vCPUs (Intel Xeon).", "r²SCAN Fermi sheets at 0 K, with their orbits in a magnetic field, in our DFT code, 2 runs (5 atoms): 23 to 52 s each on 16 vCPUs (AMD EPYC 9755, Intel Xeon).", "PBEsol Fermi sheets at 295 K, with their orbits in a magnetic field, in our DFT code (5 atoms): 155 s on 16 vCPUs (Intel Xeon).", "LAK Fermi sheets at 295 K, with their orbits in a magnetic field, in our DFT code (5 atoms): 93 s on 16 vCPUs (Intel Xeon).", "HSE06 Fermi sheets at 295 K, with their orbits in a magnetic field, in our DFT code (5 atoms): 208 s on 16 vCPUs (Intel Xeon).", "r²SCAN with spin–orbit coupling Fermi sheets at 295 K, with their orbits in a magnetic field, in our DFT code (5 atoms): 208 s on 16 vCPUs (Intel Xeon)."]}